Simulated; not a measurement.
{"title": "A matched pair for the selective deposition of Mo: Mo(CO)₆, with SiMe₂(nBu)(NMe₂) as the inhibitor, on W(110) and on Si₃N₄", "precursor": "Mo(CO)₆ [hexacarbonylmolybdenum]", "inhibitor": "SiMe₂(nBu)(NMe₂) [butyl(dimethylamino)dimethylsilane]", "co-reactant": "H₂ [hydrogen]", "series": ["Selective deposition: each precursor, after SiMe₂(nBu)(NMe₂) [butyl(dimethylamino)dimethylsilane], on two surfaces. The first is bare W(110), and the second is amorphous Si₃N₄ with 4.3 NH₂ and 4.3 NH per nm²", "Selective deposition: Mo(CO)₆ [hexacarbonylmolybdenum], after each inhibitor, on two surfaces. The first is bare W(110), and the second is amorphous Si₃N₄ with 4.3 NH₂ and 4.3 NH per nm²"], "method": "Plane-wave PAW DFT, on periodic slabs. Learned potentials quenched any glass and proposed the poses and paths, and r²SCAN+rVV10 refined the lowest, so it gives the structures, bond lengths and charges. The other functionals' energies are single points on those structures, with hybrids only where the slab has a gap. A lower pose or path may exist, and only a few sorts of first reaction were searched. On a layer those were up to three sorts at what is left of the surface, and one attack on the inhibitor.", "known_errors": "Such calculations failed our test of whether they predict a measured selectivity. A kinetic rule, which we fixed beforehand, turned their energies into a call of growth on one surface, on the other, or with no selectivity. It was right for 22 of 50 published cases (44%), where always saying “no selectivity” is right for 25. Of the 25 selective cases it got 6 and had 3 backwards, and it called 9 of the other 25 selective. Where all the functionals agreed it was right for 19 of 38. On 24 further cases it got 11, as does that same guess. This tests the slabs, the energies and that rule together, and says nothing of any one energy's accuracy. The simpler comparisons of rates that are given here weren't tested themselves, and neither they nor the methods' agreement should be read as a forecast of whether or where a film grows. Each surface is one small, ideal patch, which is taken to stay as it is. A rate is that of the most reactive site that was found, however scarce, so a face with few such sites can seem as reactive as one with many. Steps, grain boundaries, dirt, later reactions, the precursor's decomposition in the gas and the growth of nuclei are left out, so a ratio of first steps' rates isn't a film's selectivity. This method's transition states missed our check against measurements: r²SCAN+rVV10 put 18 of 19, mostly of small molecules on silicon and metals, lower against the gas than experiments do, and was off by 0.38 eV on average (76% of their mean size, or 3.7 decades in a rate at 250 °C), and rev-vdW-DF2 by 0.30 eV (59%). A second check judged r²SCAN+rVV10's mean errors by pass marks that we fixed beforehand. Its measurements are mostly of small molecules, and its desorptions mostly of weakly bound ones, near 200 K. The 55 free-energy barriers to desorption from metals were 22% off, mostly too high, which passes, but is no better than guessing one value for all (rev-vdW-DF2 was 30% off, mostly too low, and misses). Without Au and Ag r²SCAN+rVV10's error is 32%, which would miss. The 31 on bare oxides and graphite were 18% off, which passes (rev-vdW-DF2 was 29% off, and misses). The 20 prefactors of desorption were 1.5 decades off, mostly too high, which only just passes, but is no better than guessing one value for all. The 16 free-energy barriers to a first reaction on metals were 26% off, mostly too low, which misses (rev-vdW-DF2 was 26% off, mostly too low, and misses). The 14 free-energy barriers to a layer's decomposition on metals were 51% off, mostly too high, which misses, and is no better than guessing one value for all (rev-vdW-DF2 was 50% off, and misses). The worst was four times too high, in a perfect layer that left its fragments no free site, and 3 more layers gave no value. The 10 chances that a precursor reacts at a collision were 4.2 decades off, too high in 8, which misses, and is no better than guessing one value for all (rev-vdW-DF2 was 4.0 decades off, too high in 8, and misses). About half of those references are our estimates from the dose that saturates a face, whereas the calculation is for its best site. The 12 chances that H₂ or CH₄ reacts at a collision with a metal were 1.6 decades off, too high in 12, which passes (rev-vdW-DF2 was 1.0 decades off, too high in 10, and passes). The 43 full layers' densities were 27% off, which misses. On metals the outcome was right for 42 of 43 molecules that react on heating, and 18 of 27 that leave whole, which misses. Another 5 of its slowest cases hadn't ended. No rate was checked for a precursor of Mo, Ru or Hf, on a native oxide, or for any precursor on a layer. The Si₃N₄ slab isn't in its lowest form. The values here count from the slab as it was prepared, unless they say otherwise.", "definitions": "Energies are electronic ones, in eV, with no zero-point term. A binding energy, a top and a reaction energy count from the surface and the molecule apart, and are negative where they lie lower. A reaction's top is its highest saddle, or what stands in for one, and its products may lie higher still. Its barrier is that top above the whole molecule's bound state, as it's given. No barrier was searched between that state and the gas or a path's start, so the desorption barrier is taken as the binding's size. A reaction's values are those of the site where its path was followed, and its product may lie lower at another. A table of the fastest reaction's rates takes each method's own fastest at each temperature. But on a layer each reaction's way in from the gas was followed too, and gives the top where it's the harder step. A layer's loss counts from the intact layer, with any co-reactant apart. It's that of one of the better-held molecules, so a weaker one may go sooner, and the last ones later. A method that has no value for it is given r²SCAN+rVV10's in the fates. Those and the uptakes are a freshly dosed layer's, before any co-reactant. A star marks what is bound to the surface, and ·H a molecule or ligand that has taken up a hydrogen.", "rates": {"about": "Rates are by transition-state theory, from each named method's energies on r²SCAN+rVV10's structures, with a value for each temperature. The spread is the range of the methods' logarithms. rev-vdW-DF2 and optB88-vdW are close kin, so their agreement shows little. Gases are ideal, with their translation, rigid rotation, symmetry number and spin. Calculated vibrations are r²SCAN+rVV10's harmonic ones, of the whole molecule and of the surface's light atoms that it engages. A small imaginary one counts as real, and any under 50 cm⁻¹ is raised to that. Estimated vibrations come from a rule of ours, which turns a gas's rigid motions into soft vibrations and is fitted to calculated ones, so their prefactors are only typical ones. On 919 calculated states, most of them outside that fit, it misses the free energy's thermal part by 12% on average (about 13-fold in a rate at 280 °C), and by far more with bulky ligands, so it's shifted to match a like calculated state where there is one. For a bulky precursor that is bonded or reacting on an insulator's layer, that shift instead comes from fits of ours to how tightly its structure is held, made on about 4,000 calculated states. With each face left out in turn, they miss those states' thermal part by 5% on average (about threefold in a rate at 250 °C). They're less sure in the most crowded states, and at a top that is no saddle. On a conductor's layer the same fits are used, and are less sure, since they were made on insulators. They're corrected there by half of their mean miss on the clean face, for that precursor or else for others. Every site is taken to cover 0.2 nm², to match the calculated one, to ignore its neighbours and to trap each molecule that strikes it while it's empty. Desorption follows from that by detailed balance. “At once” marks a constant over kT/h, about 10¹³ s⁻¹, where this theory fails and no spread is given. A reaction's rate is how fast an unreacted site is converted for good, if that were its only reaction. A product can fall back until its by-product leaves, or until a further step uses it up, which is assumed to take a second. Only the time that a site spends unreacted is counted, so a rate can exceed that step's. A reaction with no barrier, whose product lies below the bound molecule, is taken straight from the gas, with no wait as that molecule, so its rate is an upper limit. A layer's group that leaves as a molecule counts as lost only once it's in the gas. An H atom that splits off an arriving molecule on a metal is assumed not to return. The rate includes the wait for a molecule, so it can't exceed the collisions, and methods that all reach that limit may still differ on the barrier. Tunnelling, other conformers and a weakly bound molecule's free gliding are left out, so the spread isn't the whole error. These are single steps on an ideal face, and not rates of growth.", "celsius": [150, 250, 350], "pressures_Pa": {"precursor": 10, "inhibitor": 100, "co-reactant": 100}}, "surfaces": {"W(110)": {"is": "bare W(110)", "work_function_eV": {"r²SCAN+rVV10": 4.99}}, "Si₃N₄": {"is": "amorphous Si₃N₄ with 4.3 NH₂ and 4.3 NH per nm²", "note": "This is one patch of 1.2 nm² of one glass, whose sites differ from each other and from other patches'. Its top has tetrahedra that share an edge, which may be unusually reactive.", "slab's_band_edges_from_the_vacuum_eV": {"r²SCAN+rVV10": {"highest_filled": -4.53, "lowest_empty": -0.76}, "HSE06-D3(BJ)": {"highest_filled": -5.15, "lowest_empty": -0.75}}}}, "precursor_on_the_clean_surfaces": {"W(110)": {"cell": "1.13 nm², 64 atoms before the gas, 3×3 k-points and 540 eV", "doubts": ["Some of these results are doubtful; see the notes after them."], "whole_molecule": {"held_by": "8 bonds between its C and the face's W, 4 bonds between its Mo and the face's W and 4 bonds between its O and the face's W", "shortest_distances_Å": {"its C to the face's W": 2.01, "its Mo to the face's W": 2.74, "its O to the face's W": 2.05}, "its_most_stretched_bond": "Mo–C, by 27%", "bader_charge_of_the_bound_molecule_e": -3.26, "binding_energy_eV": {"r²SCAN+rVV10": -5.52, "rev-vdW-DF2": -4.76, "optB88-vdW": -4.43, "spread": "1.09 eV (20%)"}, "vibrations": "calculated", "desorption": {"log10_prefactor_per_second_at_250_C": 19.9, "log10_rate_constant_per_second": {"r²SCAN+rVV10": [-46.4, -33.7, -25.1], "rev-vdW-DF2": [-37.3, -26.3, -18.9], "optB88-vdW": [-33.3, -23.1, -16.2], "spread": [13.1, 10.6, 8.9]}}}, "fastest_reaction_by_r²SCAN+rVV10_at_250_C": {"equation": "Mo(CO)₆ → Mo(CO)₅* + CO*", "doubts": ["Some of these results are doubtful; see the notes after them."], "sort": "scission of its Mo–CO bond", "lengths_at_its_top_Å": {"Mo–C, parting": 2.58}, "bader_charge_of_the_gas's_atoms_at_its_end_e": -3.26, "reaction_energy_eV": {"r²SCAN+rVV10": -6.22, "rev-vdW-DF2": -5.41, "optB88-vdW": -5.06, "spread": "1.16 eV (19%)"}, "vibrations": "calculated and estimated", "notes_on_the_results": {"doubts": ["A constrained structure stands in for its transition state, so its rate is rough.", "Its reaction energy is that of a lower form of the product, to which no way was calculated."]}}, "notes_on_the_results": {"doubts": ["The bound molecule has a bond far longer than in the gas (Mo–C, by 27%), so it's only loosely called whole."]}}, "Si₃N₄": {"whole_molecule": {"held_by": "1 hydrogen bond between its O and the face's H", "shortest_distances_Å": {"its O to the face's H": 2.25}, "bader_charge_of_the_bound_molecule_e": -0.04, "binding_energy_eV": {"r²SCAN+rVV10": -0.55, "rev-vdW-DF2": -0.41, "optB88-vdW": -0.62, "HSE06-D3(BJ)": -0.67, "ωB97M-V": -0.6, "spread": "0.26 eV (47%)"}, "vibrations": "calculated", "desorption": {"log10_prefactor_per_second_at_250_C": 16.8, "log10_rate_constant_per_second": {"r²SCAN+rVV10": [11.6, 12.6, "at once"], "rev-vdW-DF2": ["at once", "at once", "at once"], "optB88-vdW": [10.7, 11.9, 12.7], "HSE06-D3(BJ)": [10.1, 11.4, 12.3], "ωB97M-V": [10.9, 12.1, 12.8]}}}, "fastest_reaction_by_r²SCAN+rVV10_at_250_C": {"equation": "Mo(CO)₆ → Mo(CO)₅* + CO", "sort": "loss of its CO to the gas", "lengths_at_its_top_Å": {"Mo–C, parting": 2.66, "Mo–N, forming": 2.89}, "reaction_energy_with_the_by_product_in_the_gas_eV": {"r²SCAN+rVV10": -0.04, "rev-vdW-DF2": 0.04, "optB88-vdW": -0.15, "HSE06-D3(BJ)": -0.2, "ωB97M-V": -0.19, "spread": "0.24 eV"}, "desorption_barrier_of_the_by_product_eV": {"r²SCAN+rVV10": 0.32, "rev-vdW-DF2": 0.29, "optB88-vdW": 0.37, "HSE06-D3(BJ)": 0.35, "ωB97M-V": 0.32, "spread": "0.08 eV (25%)"}, "vibrations": "calculated", "log10_prefactor_per_second_at_250_C": 12.6}, "other_reactions": [{"equation": "Mo(CO)₆ → MoC₆O₆(NH₂)*, with what it took from the face in brackets", "doubts": ["Some of these results are doubtful; see the notes after them."], "r²SCAN+rVV10": {"reaction_energy_eV": -0.6}, "notes_on_the_results": {"doubts": ["Its reaction energy is that of a lower form of the product, to which no way was calculated."]}}]}}, "inhibitor_on_the_clean_surfaces": {"W(110)": {"cell": "1.13 nm², 64 atoms before the gas, 3×3 k-points and 510 eV", "doubts": ["Some of these results are doubtful; see the notes after them."], "whole_molecule": {"held_by": "1 bond between its N and the face's W", "shortest_distances_Å": {"its N to the face's W": 2.41}, "its_most_stretched_bond": "Si–N, by 6%", "bader_charge_of_the_bound_molecule_e": -0.13, "binding_energy_eV": {"r²SCAN+rVV10": -1.73, "rev-vdW-DF2": -1.41, "optB88-vdW": -1.49, "spread": "0.32 eV (18%)"}, "vibrations": "calculated", "desorption": {"log10_prefactor_per_second_at_250_C": 20.3, "log10_rate_constant_per_second": {"r²SCAN+rVV10": [-0.1, 3.9, 6.5], "rev-vdW-DF2": [3.7, 6.9, 9.1], "optB88-vdW": [2.8, 6.2, 8.4], "spread": [3.8, 3.0, 2.6]}}}, "fastest_reaction_by_r²SCAN+rVV10_at_250_C": {"equation": "SiMe₂(nBu)(NMe₂) → C₈H₂₀NSi* + H*, by C–H scission", "doubts": ["Some of these results are doubtful; see the notes after them."], "sort": "scission of one of its C–H bonds", "lengths_at_its_top_Å": {"C–H, parting": 1.39}, "bader_charge_of_the_gas's_atoms_at_its_end_e": -1.18, "reaction_energy_eV": {"r²SCAN+rVV10": -2.93, "rev-vdW-DF2": -2.44, "optB88-vdW": -2.37, "spread": "0.56 eV (19%)"}, "vibrations": "calculated", "log10_prefactor_per_second_at_250_C": 12.2, "notes_on_the_results": {"doubts": ["On its path the molecule comes near its periodic image, so the values include that contact.", "Its reaction energy is that of a lower form of the product, to which no way was calculated."]}}, "other_reactions": [{"equation": "SiMe₂(nBu)(NMe₂) → SiMe₂(nBu)* + NMe₂*", "doubts": ["Some of these results are doubtful; see the notes after them."], "r²SCAN+rVV10": {"reaction_energy_eV": -2.18}, "notes_on_the_results": {"doubts": ["At 250 °C its product mostly falls back.", "Another proposed path, which might be lower, came to nothing in DFT.", "On its path the molecule comes near its periodic image, so the values include that contact."]}}], "notes_on_the_results": {"doubts": ["The bound molecule comes within 2.4 Å of its periodic image, so its energy includes that contact."]}}, "Si₃N₄": {"cell": "2.33 nm², 210 atoms before the gas, 1×1 k-points and 510 eV", "whole_molecule": {"held_by": "1 hydrogen bond between its N and the face's H", "shortest_distances_Å": {"its N to the face's H": 2.16}, "bader_charge_of_the_bound_molecule_e": 0.0, "binding_energy_eV": {"r²SCAN+rVV10": -0.87, "rev-vdW-DF2": -0.75, "optB88-vdW": -1.04, "HSE06-D3(BJ)": -0.92, "ωB97M-V": -0.97, "spread": "0.29 eV (33%)"}, "vibrations": "calculated", "desorption": {"log10_prefactor_per_second_at_250_C": 19.2, "log10_rate_constant_per_second": {"r²SCAN+rVV10": [10.2, 12.0, 13.1], "rev-vdW-DF2": [11.6, "at once", "at once"], "optB88-vdW": [8.1, 10.2, 11.7], "HSE06-D3(BJ)": [9.5, 11.4, 12.6], "ωB97M-V": [9.0, 11.0, 12.3], "spread": [3.5, null, null]}}}, "fastest_reaction_by_r²SCAN+rVV10_at_250_C": {"equation": "N–H* + SiMe₂(nBu)(NMe₂) → N–SiMe₂(nBu)* + HNMe₂", "sort": "exchange of its NMe₂ with the face's N–H", "lengths_at_its_top_Å": {"N–H, parting": 1.76, "H–N, forming": 1.05, "Si–N, forming": 2.42}, "reaction_energy_with_the_by_product_in_the_gas_eV": {"r²SCAN+rVV10": -0.59, "rev-vdW-DF2": -0.54, "optB88-vdW": -0.73, "HSE06-D3(BJ)": -0.76, "ωB97M-V": -0.67, "spread": "0.22 eV (37%)"}, "desorption_barrier_of_the_by_product_eV": {"r²SCAN+rVV10": 0.45, "rev-vdW-DF2": 0.4, "optB88-vdW": 0.52, "HSE06-D3(BJ)": 0.48, "ωB97M-V": 0.46, "spread": "0.12 eV (27%)"}, "vibrations": "calculated", "log10_prefactor_per_second_at_250_C": 11.3}}}, "inhibitor_layers": {"W(110)": {"form": "a layer of SiC₈H₂₀N from SiMe₂(nBu)(NMe₂), held by C–W and N–W bonds (SiMe₂(nBu)(NMe₂) → SiC₈H₂₀N* + ½ H₂)", "molecules_in_the_cell": 3, "molecules_per_nm2": 2.0, "height_Å": 7.8, "bonds_to_the_face": {"C–W": {"for_each_molecule": 2.0, "mean_Å": 2.35}, "N–W": {"for_each_molecule": 1.0, "mean_Å": 2.41}}, "share_of_the_face_hidden_from_above": 0.92, "widest_opening_from_above_Å": 1.4, "widest_opening_with_one_missing_Å": 3.5, "energy_of_adding_the_first_eV": {"r²SCAN+rVV10": -1.93, "rev-vdW-DF2": -1.65, "optB88-vdW": -1.64, "spread": "0.29 eV (15%)"}, "loss_by_heat": {"equation": "C₈H₂₀NSi* → CH₂* + C₇H₁₈NSi*", "doubts": ["Only the scission of one of each molecule's Si–C bonds was searched. Its other bonds may part far sooner.", "Some of these results are doubtful; see the notes after them."], "reaction_energy_eV": {"rev-vdW-DF2": -0.82, "optB88-vdW": -0.72}, "vibrations": "calculated and estimated", "log10_rate_of_crossing_its_top_per_molecule_per_second": {"rev-vdW-DF2": [11.1, 11.4, 11.6], "optB88-vdW": [10.1, 10.6]}, "notes_on_the_results": {"doubts": ["By r²SCAN+rVV10 at 250 °C its product mostly falls back, so its rate of crossing is an upper limit on its decomposing by this path.", "In C₈H₂₀NSi* → CH₂* + C₇H₁₈NSi* nothing was followed to the gas. Its products lie where the path ended, which may be far above their lowest places. So the molecule may decompose nearly as fast as it crosses that top."]}}}, "Si₃N₄": {"no_layer": "No layer was built, since by r²SCAN+rVV10 the whole molecule leaves within a second even at 100 °C, and no reaction that was found would leave a lasting product within an hour at 1 kPa and up to 400 °C."}}, "precursor_on_a_full_layer": {"W(110)": {"note": "These take the layer as given, though r²SCAN+rVV10 doesn't show it to stay at 150 or 250 or 350 °C.", "cell": "1.48 nm², with 174 atoms in the slab and its layer, 2×2 k-points and a cutoff of 540 eV", "not_searched": ["No attack on the inhibitor was searched, since none of the usual sorts suits it and this precursor.", "The products of scission of its Mo–CO bond didn't keep their bonds as DFT relaxed them."], "whole_molecule": {"held_by": "no bond or hydrogen bond, going by distances", "shortest_distances_Å": {"its O to an inhibitor's H": 2.52}, "height_of_its_Mo_above_the_undisturbed_layer's_highest_heavy_atom_Å": 0.1, "bader_charge_of_the_bound_molecule_e": -0.09, "binding_energy_eV": {"r²SCAN+rVV10": -0.57, "rev-vdW-DF2": -0.48, "optB88-vdW": -0.73, "spread": "0.25 eV (44%)"}, "vibrations": "estimated", "desorption": {"log10_prefactor_per_second_at_250_C": 16.4, "log10_rate_constant_per_second": {"r²SCAN+rVV10": [10.9, 12.0, 12.7], "rev-vdW-DF2": [12.0, 12.9, "at once"], "optB88-vdW": [9.1, 10.5, 11.4], "spread": [2.9, 2.4, null]}}}, "notes_on_the_results": {"doubts": ["The whole precursor binds more strongly once it has entered between the inhibitors, which is listed as a reaction."]}}}, "precursor_on_a_layer_with_one_molecule_missing": {"W(110)": {"note": "These take the layer as given, though r²SCAN+rVV10 doesn't show it to stay at 150 or 250 or 350 °C.", "cell": "1.48 nm², with 144 atoms in the slab and its layer, 2×2 k-points and a cutoff of 540 eV", "not_searched": ["No further reaction was searched, since in the learned potential the precursor reacts freely with the face itself."], "whole_molecule": {"held_by": "no bond or hydrogen bond, going by distances", "shortest_distances_Å": {"its O to the face's W": 3.64}, "height_of_its_Mo_above_the_undisturbed_layer's_highest_heavy_atom_Å": 1.4, "bader_charge_of_the_bound_molecule_e": -0.05, "binding_energy_eV": {"r²SCAN+rVV10": -0.6, "rev-vdW-DF2": -0.49, "optB88-vdW": -0.75, "spread": "0.26 eV (43%)"}, "vibrations": "estimated", "desorption": {"log10_prefactor_per_second_at_250_C": 16.4, "log10_rate_constant_per_second": {"r²SCAN+rVV10": [10.6, 11.7, 12.5], "rev-vdW-DF2": [11.9, 12.8, "at once"], "optB88-vdW": [8.8, 10.3, 11.3], "spread": [3.1, 2.5, null]}}}, "other_reactions": [{"equation": "Mo(CO)₆ → its products* (Mo–C parted)", "doubts": ["Some of these results are doubtful; see the notes after them."], "r²SCAN+rVV10": {"reaction_energy_eV": -5.74}, "notes_on_the_results": {"doubts": ["No barrier was found.", "That nothing hinders its way from the gas is the learned potential's finding alone."]}}]}}, "comparison": {"about": "These are calculated steps on ideal slabs, and no forecast of whether or where a film grows, even where the methods agree. A rule that we built on such steps called 22 of 50 published cases of selective deposition rightly (44%), where always saying “no selectivity” gets 25. What follows comes from the same states as the rates above. The precursor's uptake is how often an empty site gains it for at least a second. Where the bound molecule stays that long, every collision is assumed to count, less any that a calculated saddle before that state turns back. Otherwise it's the collisions times the chance of its likeliest reaction that leaves its central atom there. It has a range where a product can fall back or carry that atom off, or where the whole molecule, if it ignored its neighbours, would fill most sites but leaves within a second, as the further step that uses that state up takes a second or no time. Where r²SCAN+rVV10 has a by-product leave within that second, its calculated exit is the further step, and gives no range. By our own criterion the inhibitor stays where a lone molecule takes the layer's form within 100 s at 100 Pa, and then can't return to the gas within a second. A form that loses an H to a metal, or an acidic one to a bare metallic nitride's N or a metal's adsorbed O (whose hop to the metal is assumed), stays instead unless it's over 0.2 eV uphill in free energy, with that H adsorbed or gone as H₂ at 0.1 Pa, and always where we lack the H's energy. The layer is then taken to be complete, unless heat removes one of its molecules, or takes one over the top of a scission on a metal (other than a β hydrogen's), within a second, which may only thin it, and the precursor then has no rate. Nor has it where a form that wouldn't last crosses such a top, or loses one of two fragments other than H, sooner than it returns to the gas. Otherwise, where no form stays the surface is taken to be clean, though a few molecules may still break there, and where only another form does, whose layer wasn't calculated, the precursor has no rate. A layer is full by our own cut-off on what a further molecule gains, and a missing molecule's site is as it was before the inhibitor came. Further bonds, cross-links and reactions of a molecule's leftover ligands are left out, and only a few sorts of loss were searched. A form that has given off a by-product is assumed not to return, though on a hydroxylated oxide it might, by taking a neighbouring OH's proton.", "the_inhibitor's_fate": {"W(110)": {"note": "These leave out a possible way of decomposing, which wasn't searched.", "r²SCAN+rVV10": ["thins or decomposes", "thins or decomposes", "thins or decomposes"], "rev-vdW-DF2": ["thins or decomposes", "thins or decomposes", "thins or decomposes"], "optB88-vdW": ["thins or decomposes", "thins or decomposes", "thins or decomposes"]}, "Si₃N₄": {"r²SCAN+rVV10": ["reacts too slowly to stay", "reacts too slowly to stay", "reacts too slowly to stay"], "rev-vdW-DF2": ["reacts too slowly to stay", "reacts too slowly to stay", "reacts too slowly to stay"], "optB88-vdW": ["reacts too slowly to stay", "reacts too slowly to stay", "reacts too slowly to stay"], "HSE06-D3(BJ)": ["reacts too slowly to stay", "reacts too slowly to stay", "reacts too slowly to stay"], "ωB97M-V": ["reacts too slowly to stay", "reacts too slowly to stay", "reacts too slowly to stay"]}}, "log10_of_the_precursor's_uptake_on_W(110)_over_that_on_Si₃N₄": {"without the inhibitor": {"r²SCAN+rVV10": [11.8, 10.3, 9.3], "rev-vdW-DF2": [13.2, 11.5, 10.3], "optB88-vdW": [10.4, 9.2, 8.4], "spread": [2.8, 2.3, 1.9]}}, "at_250_C": {"without the inhibitor": "By r²SCAN+rVV10, on W(110) the precursor binds by 5.5 eV and stays, and is assumed to be taken up at every collision, which is an upper limit, as any barrier on its way in is left out. On W(110) its bound state already has a bond far longer than in the gas, and so is partly reacted. On Si₃N₄ the precursor is taken up by reacting (Mo(CO)₆ → Mo(CO)₅* + CO), at about 10^-6 s⁻¹. Its calculated uptake is at least tenfold faster on W(110) by all 3 methods."}}, "run_times": {"about": "Measured hours of all the calculations that this pair draws on, most of which other records share. A card is a GPU.", "programs": ["dft", "dft", "PET-MAD-S 1.6.0", "dft-python", "simple-dftd3 1.7"], "r²SCAN+rVV10": {"core_hours": 2376.77}, "rev-vdW-DF2": {"core_hours": 164.71}, "optB88-vdW": {"core_hours": 194.0}, "HSE06-D3(BJ)": {"core_hours": 13.08, "card_hours": 0.05}, "ωB97M-V": {"core_hours": 79.5, "card_hours": 0.09}, "searches, and other runs": {"core_hours": 425.09, "card_hours": 0.16}}}